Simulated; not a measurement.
{"formula": "Ta4Co5As5", "space_group": "I-4", "property": "self-trapping of a carrier as a small polaron", "of": {"carrier": "electron"}, "method": {"name": "r²SCAN supercell at one k-point, searched from several distortions in PBEsol, with the carrier's self-interaction avoided by taking its energy from an orbital of the distorted, neutral cell and its forces from a run with a twentieth of it", "program": "VASP 6.6.1, with our DFT code for the permittivities", "known_error": "In 34 cases in oxides and halides, of which only three were free holes, it agreed with measurement on whether a carrier traps itself."}, "notes": ["Only a few of the crystal's bonds and sites were distorted, so a trap elsewhere isn't ruled out.", "The values leave out spin–orbit coupling.", "The remaining notes are on the crystal's structure and ground state.", "The gap in r²SCAN is typically 20 to 30% too narrow, by our tests."], "structure": {"cell": {"a": 8.854, "c": 5.656}, "sites": [["Ta", "8g", 0.0979, 0.2003, 0.2517], ["Co", "2a", 0, 0, 0], ["Co", "8g", 0.1061, 0.7095, 0.4876], ["As", "2c", 0, 0.5, 0.25], ["As", "8g", 0.0946, 0.2124, 0.7512]], "relaxed_in": "r²SCAN", "starting_structure": "a calculated one from the Open Quantum Materials Database"}, "values": {"trapping_energy_eV": 0.0}, "ground_state": {"method": "r²SCAN", "program": "our DFT code", "energy_above_hull_meV_per_atom": 0, "magnetic_order": "none"}, "notes_on_the_results": {"notes": ["The supercell has 56 atoms, and its images lie 10.5 Å apart. In that cell, at one mean-value k-point, away from Γ, VASP relaxed three starting distortions with PBEsol, in which none bound the electron, and then the likeliest of them with r²SCAN. In r²SCAN, at that k-point, the undistorted cell's lowest empty orbital is 73% on Co, 18% on Ta and 9% on As, counting only what lies within spheres about the atoms, which would miss much of it if it is s-like.", "No self-trapped electron was found. From the likeliest starting structure it spread too far to count as localised in both functionals, even when the forces that it exerts on the atoms were artificially increased. So the trapping energy is given as 0. A large polaron, wider than the cell, isn't ruled out.", "A starting distortion around a single atom was calculated for Co and Ta, and for no other element. Co is kept low-spin, though an electron may really make it high-spin."]}, "run_times": {"this_property": ["Our DFT code, r²SCAN single point (14 atoms, 45 k-points): 15 s on 4 vCPUs (AMD EPYC).", "Our DFT code, r²SCAN DFPT Γ-point phonons, permittivity and Born charges with their ground state (14 atoms, 96 k-points, further k-points of its own for the field's response): 77 s on 16 vCPUs (AMD EPYC)."]}}